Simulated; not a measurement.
{"formula": "Ag2Au9Ge", "space_group": "P4/mmm", "property": "orbital make-up of the electronic states", "method": {"name": "r²SCAN, with Löwdin's projections of the states", "program": "our DFT code", "known_error": "In our tests on 61 crystals, our DFT code and VASP agreed within 0.05 eV on a centre and 1 point on a share nine times in ten, but another choice of orbitals often changes a share by 10 to 60% of itself, and typically moves a centre by 0.1 eV, or by 0.3 for an early metal's d and 0.7 for a metal's p."}, "notes": ["Our DFT code projects the states on free atoms' orbitals, made orthogonal by Löwdin's method, and our own script averages over energy, so counts and shares are approximate.", "A shell's centre is the mean energy of the middle 80% of its filled states, over all its element's atoms, and its marks are the means around their 10% and 90% points. Its count includes its share of the bonds, so a formally empty shell has one too.", "Energies are from the Fermi level, and states are counted down to −12 eV, or −17 for Ge 4s and Ge 4p. A shell may have gaps between its marks, so its centre is a mean and needn't be a level. Weight in a distant band can pull a mark far out, and the centre too.", "Densities of states are of both spins, and are converged to about 5%, except beside narrow peaks and in dips. Those at the Fermi level are averaged over about 0.1 eV, so beside a steep edge they take in its tail.", "These states are calculated without spin–orbit coupling, which would split Au 5d."], "caution": "Some of these results are doubtful; see the notes after them.", "values": {"filled_shells": {"Ag 4d": {"electrons_per_atom": 9.9, "centre_eV": -4.54, "lower_mark_eV": -6.3, "upper_mark_eV": -2.8}, "Au 5d": {"electrons_per_atom": 9.8, "centre_eV": -4.33, "lower_mark_eV": -6.3, "upper_mark_eV": -2.5}, "Ge 4s": {"electrons_per_atom": 1.8, "centre_eV": -7.95, "lower_mark_eV": -10.7, "upper_mark_eV": -1.6}, "Ge 4p": {"electrons_per_atom": 2.8, "centre_eV": -4.09, "lower_mark_eV": -7.3, "upper_mark_eV": -0.4}}, "states_at_the_fermi_level_per_eV_per_atom": 0.34, "mean_states_per_eV_per_atom_in_ranges_from_the_fermi_level": {"−1.5 to 0 eV": 0.29, "−0.3 to 0 eV": 0.36, "0 to 0.3 eV": 0.27, "0 to 1.5 eV": 0.27}, "shares_at_the_fermi_level_percent": {"Au 5d": 25, "Ge 4p": 18, "Ge 4s": 3, "Ag 4d": 2, "the rest": 53}, "states_at_the_fermi_level_per_eV_per_atom_of_its_element": {"Ag 4d": 0.039, "Au 5d": 0.11, "Ge 4s": 0.11, "Ge 4p": 0.73}}, "structure": {"cell": {"a": 4.108, "c": 12.491}, "sites": [["Ag", "2g", 0, 0, 0.3344], ["Au", "1c", 0.5, 0.5, 0], ["Au", "2e", 0, 0.5, 0.5], ["Au", "2h", 0.5, 0.5, 0.3347], ["Au", "4i", 0, 0.5, 0.1682], ["Ge", "1a", 0, 0, 0]], "relaxed_in": "r²SCAN", "starting_structure": "a calculated one from the Alexandria database"}, "ground_state": {"method": "r²SCAN", "program": "our DFT code", "energy_above_hull_meV_per_atom": 60, "magnetic_order": "none"}, "notes_on_the_results": {"notes": ["Within 1.5 eV of the Fermi level the density of states, per eV and atom and averaged over about 0.1 eV, is highest (0.38) at −0.05 eV. Within 1.5 eV of the Fermi level it is lowest (0.20) at −1.05 eV.", "The rest of the states lies in shells that aren't named, such as most elements' outer s, or in no orbital, as between the atoms. At the Fermi level it is so large that the named shells are a poor description. Most metals' empty p shells aren't projected on, so their neighbours' counts and shares take in part of that weight."]}, "run_times": {"this_property": ["Our DFT code, r²SCAN single point with density of states (12 atoms, 243 k-points, 1,536-point k-mesh for the density of states): 21 s on 16 vCPUs (AMD EPYC)."]}}